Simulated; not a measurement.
{"formula": "RbCuCdF6", "space_group": "Imma", "property": "Bader charges", "method": {"name": "r²SCAN, with Bader's analysis of the density", "program": "our DFT code", "known_error": "In our tests on over 100 crystals, our DFT code's and VASP's mean charges of an element differed by 0.01 e in the median, and by about 0.3 e at most, in perchlorates, where our DFT code's match a calculation with all the electrons."}, "notes": ["Sites are numbered by element in the order of the structure's list, and are given only where an element's atoms differ by 0.05 e or more.", "A Bader charge is not an oxidation state: in a salt it's usually smaller, and in an alloy it also counts how the atoms share the space.", "Our own script averages the atoms' charges, and gives any maximum of the density on a bond between two like atoms of a non-metal or metalloid to those atoms.", "The remaining notes are on the crystal's structure and ground state.", "r²SCAN can choose the wrong magnetic order, or give one to a crystal that really has none."], "caution": "The crystal's structure or ground state is in some doubt; see the notes after the results.", "structure": {"cell": {"a": 7.471, "b": 7.302, "c": 9.976}, "sites": [["Rb", "4e", 0, 0.25, 0.6514], ["Cu", "4a", 0, 0, 0], ["Cd", "4c", 0.25, 0.25, 0.25], ["F", "4e", 0, 0.25, 0.0389], ["F", "4e", 0, 0.25, 0.3581], ["F", "16j", 0.177, 0.0181, 0.8674]], "relaxed_in": "r²SCAN", "starting_structure": "a calculated one from the Alexandria database"}, "values": {"mean_charges_e": {"Rb": 0.93, "Cu": 1.75, "Cd": 1.52, "F": -0.7}, "charges_of_unlike_sites_e": {"F1": -0.67, "F2": -0.76, "F3": -0.69}, "mean_basin_volumes_Å3": {"Rb": 26.8, "Cu": 6.9, "Cd": 14.4, "F": 14.5}}, "ground_state": {"method": "r²SCAN", "program": "our DFT code", "energy_above_hull_meV_per_atom": 6, "magnetic_order": "antiferromagnetic"}, "notes_on_the_results": {"notes": ["The remaining notes are on the crystal's structure and ground state.", "Without a U, the gap in r²SCAN of a compound with moments on an open d shell can be several times too narrow."]}, "run_times": {"this_property": ["Our DFT code, r²SCAN single point with Bader charges (18 atoms, 5×5×5 k-mesh, spin-polarised): 30 s on 16 vCPUs (Intel Xeon)."]}}